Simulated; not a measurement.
{"formula": "GdTi0.5Sc0.5O3", "space_group": "Pnma", "property": "random alloy", "of": {"alloy": "GdTi1-xScxO3", "x": 0.5}, "method": {"name": "r²SCAN+U (U = 1.4 eV on Ti) on a special quasirandom cell of 80 atoms, at 0 K and without the entropy of mixing; the gap is HSE06's without spin–orbit coupling, from that cell's highest filled level to its lowest empty one", "program": "The DFT code, and icet 4.0 for the arrangement", "known_error": "In our tests on seven magnetic oxides of Ti or V, HSE06's gap was 0.9 to 2.2 eV wider than the measured one."}, "notes": ["The gap is that of one small arrangement, whose outermost levels may lie on a few atoms, so it can differ in a larger cell.", "r²SCAN+U can choose the wrong magnetic order for an end member, or give one to a crystal that really has none.", "The distances are means over each shared site's 6 nearest atoms."], "structure": {"cell": {"a": 5.744, "b": 7.793, "c": 5.443}, "sites": [["Gd", "4c", 0.0674, 0.25, 0.4805], [{"Ti": 0.5, "Sc": 0.5}, "4a", 0, 0, 0], ["O", "4c", 0.4579, 0.25, 0.6186], ["O", "8d", 0.1935, 0.5595, 0.6933]], "relaxed_in": "r²SCAN+U", "starting_structure": "one between the relaxed GdTiO3 and GdScO3, both begun in the structure of GdTiO3, which is a calculated one from the Materials Project"}, "values": {"band_gap_eV": 2.33, "mixing_energy_meV_per_atom": 4.6, "interaction_parameter_eV_per_shared_site": 0.093, "formation_energy_eV_per_atom": -3.714, "net_spin_moment_μB_per_atom": 1.3, "mean_sizes_of_spin_moments_in_atomic_spheres_μB": {"Gd": 6.84, "Ti": 0.67}, "density_g_per_cm3": 6.86, "volume_Å3_per_atom": 12.18, "volume_above_vegards_law_percent": 0.0, "mean_nearest_neighbour_distances_Å": {"Ti–O": 2.06, "Sc–O": 2.09}}, "ground_state": {"method": "r²SCAN+U", "program": "dft", "energy_above_hull_meV_per_atom": 5}, "notes_on_the_results": {"notes": ["The cell's spins were started in the ferrimagnetic order that was found for GdTiO3, with its ions' orbitals filled as in the end members. Another cell, which was started in GdScO3's order, gave a mixing energy of 6.8 meV per atom, at x = 0.5. No other start was tried, so a lower state may exist, and a real alloy's spins may be disordered. The mixing energy is taken from each end member's own lowest state, which for GdScO3 is antiferromagnetic.", "Of its spins, 8 of the 8 on Ti ended against the net moment, and none had turned over.", "The structure is the supercell's average, in GdTiO3's symmetry, and the atoms lie up to 0.08 Å from its sites. A learned potential took the relaxation's first steps, and DFT finished it.", "The formation energy is relative to ferromagnetic hcp Gd, hcp Sc (ferromagnetic in r²SCAN, unlike the real metal; the moments lower that metal by about 40 meV per Sc atom), Ti's fitted energy and O₂'s fitted energy."]}, "run_times": {"this_property": ["r²SCAN+U single point, 27 runs (20 atoms, spin-polarised): from 12 s (24 k-points, light settings) to 42 s (180 k-points) on 4 vCPUs, summing to 11 min.", "r²SCAN+U single point, 18 runs (spin-polarised): from 9 s to 32 s (both of those: 20 atoms, 36 k-points, light settings) on 16 vCPUs, summing to 5.0 min.", "r²SCAN+U search for the lowest filling of the orbitals, 2 runs (20 atoms, 18 k-points, spin-polarised, light settings): 18 s to 3.8 min each on 4 vCPUs.", "r²SCAN+U relaxation, 2 runs (20 atoms, spin-polarised): 14 s (36 k-points, 6 steps) and 60 s (90 k-points, 8 steps) on 16 vCPUs.", "r²SCAN+U single point with band energies, 3 runs (20 atoms, 180 k-points, spin-polarised): from 13 s (bands at 10 k-points) to 26 s (bands at 73 k-points) on 16 vCPUs (AMD EPYC), summing to 56 s.", "The learned potential PET-OMat, first guess at the structure, which DFT may not use (20 atoms): 9 s on 4 vCPUs (AMD EPYC).", "r²SCAN single point, 11 runs (20 atoms, spin-polarised): from 20 s (36 k-points) to 31 s (36 k-points, light settings) on 4 vCPUs, summing to 4.8 min.", "r²SCAN single point, 12 runs (spin-polarised): from 14 s (40 atoms, 24 k-points, light settings) to 38 s (20 atoms, 150 k-points) on 16 vCPUs (Intel Xeon), summing to 4.7 min.", "r²SCAN relaxation (20 atoms, 36 k-points, spin-polarised, 6 steps): 20 s on 16 vCPUs (Intel Xeon).", "r²SCAN single point with band energies, 2 runs (20 atoms, 150 k-points, spin-polarised): 31 s (bands at 4 k-points) and 35 s (bands at 70 k-points) on 16 vCPUs (Intel Xeon).", "The learned potential PET-OMat, relaxations of the shaken end members, with the choice of their supercell (80 atoms): 32 s on 4 vCPUs (AMD EPYC).", "icet and the learned potential PET-OMat, search for a special quasirandom structure, and its relaxation to start DFT from (80 atoms): 34 s on 4 vCPUs (AMD EPYC).", "r²SCAN+U relaxation, 2 runs (80 atoms, 12 k-points, spin-polarised, 6 steps): 5.2 to 5.4 min each on 16 vCPUs (Intel Xeon).", "r²SCAN+U single point, 2 runs (80 atoms, 48 k-points, spin-polarised): 7.6 to 12 min each on 16 vCPUs (Intel Xeon).", "r²SCAN+U single point with band energies, 2 runs (80 atoms, 48 k-points, spin-polarised): 13 min (bands at 21 k-points) and 18 min (bands at 37 k-points) on 16 vCPUs (Intel Xeon).", "HSE06 single point with band energies (80 atoms, 8 k-points, bands at 2 k-points, spin-polarised): 8.3 min on 32 vCPUs (AMD EPYC).", "Together these used 26 vCPU-hours.", "Its runs, timed or not, include those on its pure end members."]}}